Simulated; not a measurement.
{"formula": "BaSO4", "space_group": "P2_1/c", "property": "band gap", "method": {"name": "HSE06, without phonons or spin–orbit coupling, but for the values that name the coupling", "program": "dft"}, "notes": ["Coordinates of k are in the reciprocal axes of the conventional cell."], "structure": {"cell": {"a": 6.929, "b": 7.49, "c": 8.909, "beta": 127.6}, "sites": [["Ba", "4e", 0.1837, 0.166, 0.2824], ["S", "4e", 0.2951, 0.6729, 0.1885], ["O", "4e", 0.1184, 0.6765, 0.6239], ["O", "4e", 0.2116, 0.5243, 0.2447], ["O", "4e", 0.2991, 0.6226, 0.0294], ["O", "4e", 0.4567, 0.229, 0.151]], "relaxed_in": "r²SCAN", "starting_structure": "a calculated one from the Alexandria database"}, "values": {"band_gap_eV": 7.86, "gap_type": "indirect", "valence_top_at": "zone-boundary point k = (0.5, 0, 0)", "conduction_bottom_at": "Γ", "least_direct_gap_eV": 7.89, "least_direct_gap_at": "Γ", "band_gap_with_spin_orbit_eV": 7.86}, "ground_state": {"method": "r²SCAN", "program": "dft", "energy_above_hull_meV_per_atom": 22, "band_gap_eV": 6.73, "magnetic_order": "none"}, "notes_on_the_results": {"notes": ["Spin–orbit coupling doesn't change the gap in r²SCAN on this structure, and so is taken not to change HSE06's.", "The remaining notes are on the crystal's structure and ground state.", "The crystal lies 22 meV per atom above another structure of this formula, a measured one (COD 8107510) in space group Pnma."], "on_the_method": {"known_error": "In our tests on 19 crystals other than halides to which it gave over 6 eV, HSE06 missed the measured gap, mostly an edge of absorption, by 0.65 eV on average, and was usually too narrow."}}, "run_times": {"this_property": ["HSE06 single point with band energies (24 atoms, 20 k-points, bands at 8 k-points): 25 s on 16 vCPUs (AMD EPYC).", "r²SCAN+SOC single point with band energies (24 atoms, 36 k-points, with a search for the band edges over many further k-points): 25 s on 16 vCPUs (AMD EPYC).", "Together these used 13 vCPU-minutes.", "Of these, the runs added for a study of the band edges with spin–orbit coupling (methods run: r²SCAN+SOC) used 6.7 vCPU-minutes.", "A calculation may also rest on runs that weren't added for it."]}}